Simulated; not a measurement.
{"formula": "CuAsO4", "space_group": "C2/m", "property": "point defect", "of": {"defect": "As on Cu's site"}, "method": {"name": "HSE06 supercell at one k-point, with the atoms held where r²SCAN+rVV10 left them after a search in PBEsol, and corrected for its size, with a higher spin's energy counted from its closed shell's by a second code", "program": "VASP 6.6.1, with our DFT code for the band gap and the permittivities, our DFT code for the energy of a higher spin against its closed shell, and pydefect 0.10.1 for the correction", "known_error": "This sort of defect wasn't checked systematically, but donors' levels deeper than 0.1 eV were 0.3 eV from measured ones on average, and anion vacancies' 0.5 eV. None of those checks against measurement had a state whose energy was counted from its closed shell's by a second code, as one is here."}, "notes": ["Charges from +2 to 0 were calculated, in a supercell of 72 atoms whose images lie 9.6 Å apart. There, at one mean-value k-point, away from Γ, VASP relaxed eight defect structures with PBEsol, and then, with r²SCAN+rVV10, the best at each charge that the defect held. A relaxation stops, often at its first step in the second functional, once it is predicted to gain under 4 meV more in the first or 8 meV in the second, and that gain is counted. One that runs out of steps may have up to 50 meV left. The size correction (after Kumagai and Oba) uses a static permittivity of 4.5 to 18.0 by axis.", "The remaining notes are on the crystal's structure and ground state.", "In our tests on oxides and fluorides of Cu or Ag that is beyond divalent, the gap in r²SCAN+rVV10 was typically 45 to 65% narrower than HSE06's, which may itself be too wide."], "caution": "Some of these results are doubtful; see the notes after them.", "structure": {"cell": {"a": 9.242, "b": 2.711, "c": 5.917, "beta": 122.2}, "sites": [["Cu", "2a", 0, 0, 0], ["As", "2d", 0, 0.5, 0.5], ["O", "4i", 0.1514, 0, 0.586], ["O", "4i", 0.4394, 0, 0.1384]], "relaxed_in": "r²SCAN+rVV10", "starting_structure": "a calculated one from the Alexandria database"}, "values": {"host_band_gap_eV": 2.15, "stable_charges": [2, 0], "further_charges_may_be_stable": true, "transition_levels": [{"charges": "+2/0", "above_valence_band_eV": 1.29, "below_conduction_band_eV": 0.86}]}, "ground_state": {"method": "r²SCAN+rVV10", "program": "our DFT code", "energy_above_hull_meV_per_atom": 95, "magnetic_order": "none"}, "notes_on_the_results": {"notes": ["VASP then ran HSE06 on three of the defect's structures and on the perfect cell, with the atoms held. Those are the states that were stable in r²SCAN or might become so, and the hybrid hasn't tested any other charge. The valence-band top is the perfect cell's highest level, moved by r²SCAN's step from its k-point to the true top, and the gap of 2.1 eV is HSE06's by our DFT code.", "As the Fermi level rises through the gap, the defect's charge goes from +2 to 0. (+2/0) lies 1.29 eV above the valence-band top and 0.86 eV below the conduction-band bottom. It takes more than one electron at once, but there the charge +1 lies 0.09 eV higher, so near that a negative U isn't shown. No negative state was found to be stable in the gap.", "Counting from the valence-band top, the study from r²SCAN+rVV10's energies, in the same gap, has (+2/+1) at 1.28 eV; (+1/0) at 1.52 eV. That study's figures are by VASP.", "At a charge of +2, it has 6 O at 1.82 to 2.21 Å, where Cu had 4 O at 1.82 Å, and lies 0.9 Å off the site. At a charge of 0, with two unpaired electrons and 53% of the atoms' spin on one Cu and one As, it has 4 O at 1.84 to 1.87 Å, where Cu had 4 O at 1.82 Å, and lies 0.6 Å off the site.", "Where a closed shell's last filled and first empty orbitals lay close in energy and were at least partly localised, our DFT code relaxed it in r²SCAN+rVV10 both without spin and as a triplet. For the charge of 0, where they lay 0.30 eV apart, the triplet lies 0.47 eV higher than the closed shell once the spread carriers have moved with the band edges (0.02 eV higher before). So the spin at 0 is unsure in r²SCAN+rVV10. Our DFT code then ran HSE06 on both spins, each held at its own structure in r²SCAN+rVV10. The higher spin's energy is VASP's for the closed shell plus our DFT code's difference, and its atoms' spins are our DFT code's, by Hirshfeld's partition. In HSE06 the triplet at 0 is 0.27 eV lower than the closed shell, and takes its place. At the closed shell's structure instead, the triplet lies 0.43 eV higher than the closed shell. No state with opposed spins and no net moment was sought.", "At a charge of 0, HSE06 leaves a force of 1.3 eV/Å, net of any in the perfect cell, on an atom, so that state might gain up to some tenths of an eV by relaxing.", "No run was made at a negative charge, since the search stops where PBEsol shows no level of the defect's own for more electrons, so such a state isn't ruled out.", "Each charge's spin was chosen at a k-point that splits degenerate levels, and in PBEsol unless another came close there or a triplet was run as above, so a higher one may be the true one. Only the nearest neighbours are listed, so longer bonds may be left out.", "The remaining notes are on the crystal's structure and ground state.", "Another structure of this formula, one built by analogy with a form of AuAsO₄, in space group C2/c, lies 16 meV per atom below the crystal."]}, "run_times": {"this_property": ["Our DFT code, r²SCAN single point, 2 runs (6 atoms): 6 s (144 k-points) and 8 s (675 k-points) on 4 vCPUs (AMD EPYC).", "Our DFT code, r²SCAN single point with band energies, 3 runs (6 atoms, 400 k-points): from 7 s (bands at 33 k-points) to 16 s (bands at 498 k-points) on 4 vCPUs (AMD EPYC), summing to 31 s.", "Our DFT code, HSE06 single point with band energies (6 atoms, 240 k-points, bands at 5 k-points): 69 s on 16 vCPUs (AMD EPYC).", "Our DFT code, r²SCAN single point with band energies (6 atoms, 288 k-points, bands at 4 k-points): 8 s on 4 vCPUs (AMD EPYC).", "Our DFT code, r²SCAN DFPT Γ-point phonons, permittivity and Born charges with their ground state (6 atoms, 400 k-points, further k-points of its own for the field's response): 18 s on 16 vCPUs (AMD EPYC).", "pydefect, finite-size charge corrections, 9 runs: 2 to 3 s each on 4 vCPUs (AMD EPYC), summing to 23 s.", "Our DFT code, r²SCAN+rVV10 relaxation of a supercell's atoms, to compare its spins, 2 runs (72 atoms, 1 k-point): 94 s (4 steps) and 5.2 min (spin-polarised, 6 steps) on 4 vCPUs (Intel Xeon).", "Our DFT code, HSE06 single point of a supercell, to compare its spins, 3 runs (72 atoms, 1 k-point): from 2.9 min to 16 min (both of those: spin-polarised) on 4 vCPUs (Intel Xeon), summing to 22 min.", "Its runs, timed or not, include those on the perfect crystal, and the semilocal search for the defect's structures."]}}